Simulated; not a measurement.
{"formula": "Ba2PdAuIn4", "space_group": "Amm2", "property": "electric field gradients and quadrupole couplings", "method": {"name": "r²SCAN", "program": "our DFT code", "known_error": "These runs use's own PAW data, which differ from the ground state's."}, "notes": ["The gradients are for atoms at rest. Vzz is the tensor's principal value of largest size. A coupling is the size of eQVzz/h, for the isotope's tabulated quadrupole moment Q (Stone, IAEA, INDC(NDS)-0833, 2021). A site's number counts its element's sites in the structure's order.", "Spin–orbit coupling is left out, which can move the gradients at and beside Au and In. In our tests it moved some heavy elements' by next to nothing, and Bi's in Bi₂Se₃ by over half."], "structure": {"cell": {"a": 8.035, "b": 4.564, "c": 12.278}, "sites": [["Ba", "2a", 0, 0, 0], ["Ba", "2b", 0.5, 0, 0.0967], ["Pd", "2a", 0, 0, 0.2726], ["Au", "2b", 0.5, 0, 0.8183], ["In", "4c", 0.1879, 0, 0.7136], ["In", "4c", 0.3032, 0, 0.3821]], "relaxed_in": "r²SCAN", "starting_structure": "a calculated one from the Open Quantum Materials Database"}, "values": {"sites": {"Ba1": {"Vzz_1e21_V_per_m2": 10.3, "asymmetry": 0.67, "isotope": "137Ba", "quadrupole_coupling_size_MHz": 58.7, "highest_NQR_line_MHz": 31.5}, "Ba2": {"Vzz_1e21_V_per_m2": 10.4, "asymmetry": 0.64, "isotope": "137Ba", "quadrupole_coupling_size_MHz": 59.2, "highest_NQR_line_MHz": 31.5}, "Pd": {"Vzz_1e21_V_per_m2": 4.69, "asymmetry": 0.25, "isotope": "105Pd", "quadrupole_coupling_size_MHz": 74.8, "highest_NQR_line_MHz": 22.2}, "Au": {"Vzz_1e21_V_per_m2": 14.6, "asymmetry": 0.43, "Vzz_axis": "along c", "isotope": "197Au", "quadrupole_coupling_size_MHz": 193, "highest_NQR_line_MHz": 99.2}, "In1": {"Vzz_1e21_V_per_m2": 9.15, "asymmetry": 0.09, "isotope": "115In", "quadrupole_coupling_size_MHz": 171, "highest_NQR_line_MHz": 28.4}, "In2": {"Vzz_1e21_V_per_m2": 6.05, "asymmetry": 0.76, "isotope": "115In", "quadrupole_coupling_size_MHz": 113, "highest_NQR_line_MHz": 17.9}}}, "ground_state": {"method": "r²SCAN", "program": "our DFT code", "energy_above_hull_meV_per_atom": 16, "magnetic_order": "none"}, "notes_on_the_results": {"notes": ["By Löwdin's projections in our DFT code, Au's d orbitals hold 9.62 electrons, and dxy + dx²−y² − (dxz + dyz)/2 − dz² is −0.04, with z along the axis of Vzz. These counts move charge from anions to cations, so they compare only between sites with like neighbours, and to about 0.03 electron. A positive imbalance makes Vzz more positive, but uneven p orbitals, which aren't counted, often outweigh it.", "The gradient at Pd is what is left of large parts that cancel. In our repeats of gradients over 0.3 × 10²¹ V/m² that passed our other checks, our DFT code's and VASP's sizes differed by over a quarter at 3 of 36 sites of Pd.", "The gradient at Au is less sure than the known error says. Those of linear gold(I) were 11 to 38% too small, and those of square-planar gold(III) up to 1.9 mm/s off, most of all where the measured one is near zero.", "At Ba1, Ba2, Pd, In1 and In2, a coarser mesh of k-points may change the gradient by up to a quarter, or by 0.04 × 10²¹ V/m² where it is small."]}, "run_times": {"this_property": ["Our DFT code, r²SCAN single point with electric field gradients (8 atoms, 1,764 k-points): 56 s on 4 vCPUs (AMD EPYC).", "Our DFT code, r²SCAN single point with electric field gradients on a coarser k-mesh as a check (8 atoms, 864 k-points): 2.0 min on 4 vCPUs (Intel Xeon).", "Our DFT code, r²SCAN single point (8 atoms, 384 k-points): 63 s on 4 vCPUs (AMD EPYC).", "Together these used 16 vCPU-minutes."]}}